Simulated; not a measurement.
{"formula": "Rb2YNpSe4", "space_group": "P2/m", "property": "refractive index and optical absorption", "method": {"name": "r²SCAN+rVV10 by independent particles, moved to HSE06's gap, without excitons, local fields, phonons or spin–orbit coupling", "program": "dft", "known_error": "In our test on PbTe, whose gap spin–orbit coupling nearly closes, this method falsely made it a solar cell of 28% efficiency."}, "notes": ["Spin–orbit coupling, which is left out, splits a partly filled f shell, and may change the gap and this spectrum markedly.", "The onsets share the error of HSE06's gap. We have no test on such magnets, and in our tests on four magnetic dioxides of actinides HSE06 missed the measured gap by 0.3 eV on average.", "The remaining notes are on the crystal's structure and ground state.", "A partly filled 5f shell has several states in r²SCAN, and a calculation can end in one that is up to 0.1 eV per atom above the lowest, with another gap and another ranking of the magnetic orders.", "The ground state's moments on neptunium are the spins alone, without the orbital moments that spin–orbit coupling brings. The real moments on neptunium, and their order, may be quite different, or they may vanish.", "r²SCAN puts the filled 5f levels of neptunium too high and the empty ones too low, so the real gap may be much wider than r²SCAN's.", "The ground state's two gaps alone don't show whether spin–orbit coupling has inverted the bands.", "With spin–orbit coupling a gap in r²SCAN+rVV10 is usually too narrow, unless the bands are inverted, so it needn't be nearer the real one than the gap without.", "r²SCAN+rVV10 can choose the wrong magnetic order, or give one to a crystal that really has none."], "caution": "Some of these results are doubtful; see the notes after them.", "values": {"refractive_index_at_long_wavelengths": 2.31, "electronic_permittivity": 5.34, "refractive_index_at_589_nm": 2.57, "refractive_index_at_589_nm_by_polarisation": {"nearly perpendicular to the ab plane": 2.32, "at 5° from a": 2.64, "along b": 2.79}, "birefringence_at_long_wavelengths": 0.269, "birefringence_at_589_nm": 0.469, "abbe_number": null, "onset_of_direct_absorption_at_1_per_μm_eV": 1.63, "onset_above_band_gap_eV": 0.03, "onset_of_direct_absorption_at_10_per_μm_eV": 2.39, "direct_absorption_at_589_nm_per_μm": 6.3, "efficiency_of_an_ideal_solar_cell_0.5_μm_thick_by_direct_absorption_percent": 28.3}, "structure": {"cell": {"a": 7.388, "b": 4.264, "c": 8.277, "beta": 107.35}, "sites": [["Rb", "1a", 0, 0, 0], ["Rb", "1e", 0.5, 0.5, 0], ["Y", "1f", 0, 0.5, 0.5], ["Np", "1g", 0.5, 0, 0.5], ["Se", "2m", 0.2272, 0, 0.6989], ["Se", "2n", 0.2605, 0.5, 0.2992]], "relaxed_in": "r²SCAN+rVV10", "starting_structure": "a calculated one from the Alexandria database"}, "ground_state": {"method": "r²SCAN+rVV10", "program": "dft", "energy_above_hull_meV_per_atom": 3, "magnetic_order": "ferromagnetic", "kind_of_order_is_decided_in_this_method": false}, "notes_on_the_results": {"notes": ["Spin–orbit coupling takes much of r²SCAN+rVV10's gap, so this spectrum, which lacks it, may be far from the real one.", "Every transition is moved up by 0.87 eV, which makes the least direct gap 1.60 eV, as in HSE06. That is also its band gap.", "The transition across r²SCAN+rVV10's least direct gap, at Γ, is weak: its Kane energy 2|p|²/m is 0.60 eV, as a mean over polarisations. The first transition at that point whose mean Kane energy is 1 eV or more lies 1.41 eV higher.", "Some polarisation reaches 1 per μm at 1.60 eV, and at 2.20 eV all of them do, a spread of 0.60 eV. The first polarisation lies along b and the last at 5° from c, 90° apart.", "Up to 9 eV, the mean ε₂, smoothed by 0.1 eV, has peaks of 2.1 at 2.4 eV, 5.6 at 4.9 eV and 6.7 at 7.2 eV.", "Light of 589 nm lies above the direct gap, so the index there is the real part of a complex one, which we haven't tested and which can change fast with the wavelength. The mean index doesn't rise from 656 nm to 486, where it is 2.54 and 2.21, so it has no Abbe number.", "Sunlight (AM1.5G) offers 25.5 mA/cm² above the band gap of 1.60 eV, of which a film 500 nm thick on a mirror, with no reflection at its front, absorbs 23.7. With only the radiative loss of a perfect absorber with that gap, a film's efficiency would be 28.3%. That is as uncertain as the absorption near the edge.", "The shift exceeds the gap that it corrects, so the strength of the absorption near the edge is uncertain. Where that absorption is strong, the index is uncertain too, even at long wavelengths. In a magnet one shift for all transitions is crude, and those within an ion's own shell, which colour many such crystals, are missing. With Np, spin–orbit coupling could lower the edge by anything from almost nothing to about 1.2 eV, and no value from this spectrum is corrected for that. If p, d or f levels of Np form a band edge, spin–orbit coupling mixes them, which can brighten a weak or forbidden transition, though not one that parity forbids, and can shrink the spread between polarisations. r²SCAN+rVV10 misplaces the f levels of Np, so the transitions from or to them are unreliable.", "The remaining notes are on the crystal's structure and ground state.", "The magnetic order is undecided, since the lowest states are too close to rank with confidence.", "The gap depends on the order: in r²SCAN+rVV10 and on the same k-points, another state, with opposed spins and no net moment, has a gap that is 0.36 eV wider."]}, "run_times": {"this_property": ["HSE06 single point with band energies, 2 runs (8 atoms, 45 k-points, bands at 9 k-points, spin-polarised): 4.5 to 7.1 min each on 16 vCPUs.", "PBEsol+U single point, 3 runs (8 atoms, 12 k-points, spin-polarised): 11 to 58 s each on 4 vCPUs (Intel Xeon), summing to 1.7 min.", "PBEsol+U search for the lowest filling of the orbitals (8 atoms, 12 k-points, spin-polarised, light settings): 60 s on 4 vCPUs (Intel Xeon).", "r²SCAN+rVV10 single point with independent-particle optics, 2 runs (8 atoms, 240 k-points, spin-polarised): 3.3 min (1 k-point for the optics, 31 empty bands) and 13 min (61 empty bands, k·p interpolation between the k-points) on 16 vCPUs (Intel Xeon).", "Together these used 7.7 vCPU-hours."]}}